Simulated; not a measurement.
{"material": "amorphous B₀.₆Nd₀.₄O₁.₅ on GaN", "family": "amorphous insulators on GaN and silicon carbide", "design": {"channel": "GaN", "host": "B", "guest": "Nd", "share": 0.4, "nitrogen": 0}, "what": "one cell of amorphous B₀.₆Nd₀.₄O₁.₅", "formula": "Nd18B28O69", "method": "Quenched from the melt with the learned potential PET-MAD, which also gave the vibrations, and relaxed with its cell in r²SCAN (our DFT code). The gap with vibrations is from one snapshot, so its difference from the gap at rest is noisy. A gap is at Γ. It passes over one filled level for every 20 anions, and up to as many empty ones that are spread over fewer than ten atoms. The optical permittivity is from r²SCAN in VASP.", "check_against_measurements": {"summary": "Barriers for holes were compared with 18 photoemission values from three groups, mostly of simple oxides on GaN. A change of insulator within one group's values was 0.63 eV off, against 1.03 eV for predicting no change, but among the metal oxides alone it was hardly better than predicting no change. Barriers for electrons failed the same check (1.6 eV off, no better than no change), and oxynitrides, the interface's own dipole and the other properties are unchecked.", "properties": {"barrier for holes": {"bar": "missed, with an error in a change of 0.63 eV, where 0.5 was allowed and predicting no change gives 1.03", "least_change_taken_as_resolved": "0.65 eV"}}, "failed": {"barrier for electrons": "an error in a change of 1.63 eV, against a bar of 0.50 and 1.60 for predicting no change"}}, "known_limit": "Against 12 measured cases on GaN and SiC, ten of this method's conduction edges were within about 0.8 eV, as often high as low. MgO's was about 3 eV too low, and that of an oxide of Al and Ti 1.5 eV too high. So a change in the barrier for electrons between insulators was no better than predicting none. Where our DFT code holds a lanthanide's 4f shell in the core, it uses pslibrary's PAW files with an added f projector. That projector was set by agreement with VASP, so a repeat in VASP isn't wholly independent.", "caveats": ["The learned potential treated Nd as La. DFT has Nd with its 4f shell in the core, so the edges leave out any 4f levels.", "By our own rule, a cell is partly crystallised if its cations' strongest Bragg peak is over half a perfect crystal's. Glassy ones have 0.15 to 0.4 of it, and some lie between.", "The hybrid's gaps of these glasses can miss those of real films by about 2 eV either way. Silica's is 9.9 eV against a measured 8.9 (Afanas'ev and Stesmans, 2000), and MgO's barriers on GaN are 2.3 eV for holes and 0.1 for electrons, against a measured 1.2 and 2.8 (Supardan and colleagues, 2019)."], "quench_ps": 14.4, "partly_crystallised": false, "density_g_cm3": 4.534, "optical_permittivity_zz": 3.077, "gap_ev": {"r2scan": 4.877, "hse06": 5.989, "dielectric_dependent_pbe0": 7.472, "dielectric_dependent_pbe0_with_vibrations": 6.887}, "cations": {"B": {"anions_around": 3.071, "median_bond_angstrom": 1.381}, "Nd": {"anions_around": 7.889, "median_bond_angstrom": 2.483}}, "largest_force_left_ev_angstrom": 0.323, "structure_from_learned_potential": {"lattice_angstrom": [[11.75, 0.0, 0.0], [0.0, 11.75, 0.0], [0.0, 0.0, 11.75]], "sites_fractional": [["B", 0.6886, 0.2019, 0.4725], ["O", 0.3254, 0.1174, 0.7905], ["O", 0.738, 0.3028, 0.4311], ["O", 0.8598, 0.8434, 0.9511], ["O", 0.5344, 0.04, 0.0233], ["O", 0.1621, 0.0665, 0.4425], ["B", 0.4019, 0.8744, 0.3822], ["B", 0.8099, 0.5978, 0.7934], ["O", 0.0057, 0.2483, 0.5779], ["Nd", 0.412, 0.3393, 0.5232], ["O", 0.425, 0.4174, 0.3298], ["O", 0.6972, 0.0765, 0.1328], ["Nd", 0.2445, 0.2891, 0.8473], ["Nd", 0.7465, 0.4972, 0.5332], ["Nd", 0.8799, 0.1065, 0.1839], ["O", 0.8452, 0.5004, 0.7356], ["O", 0.9808, 0.7731, 0.3022], ["Nd", 0.5336, 0.8893, 0.8896], ["O", 0.1461, 0.193, 0.0635], ["O", 0.6506, 0.8137, 0.4841], ["B", 0.4126, 0.0499, 0.2503], ["B", 0.438, 0.3942, 0.0381], ["O", 0.3926, 0.8229, 0.7513], ["O", 0.959, 0.9714, 0.3296], ["B", 0.7542, 0.79, 0.4442], ["B", 0.4623, 0.4704, 0.2381], ["O", 0.9696, 0.282, 0.1094], ["O", 0.13, 0.3894, 0.0341], ["O", 0.1909, 0.517, 0.8922], ["O", 0.8215, 0.7007, 0.4878], ["O", 0.6157, 0.5822, 0.411], ["O", 0.0831, 0.3841, 0.7018], ["O", 0.6798, 0.8432, 0.727], ["O", 0.5108, 0.2094, 0.8103], ["B", 0.2373, 0.1545, 0.4588], ["Nd", 0.002, 0.8796, 0.782], ["O", 0.8428, 0.9616, 0.6938], ["O", 0.3995, 0.7659, 0.351], ["O", 0.8688, 0.1279, 0.9479], ["B", 0.0646, 0.287, 0.0289], ["B", 0.7473, 0.9447, 0.7548], ["O", 0.7508, 0.5758, 0.2583], ["Nd", 0.962, 0.0667, 0.5221], ["O", 0.1141, 0.5872, 0.0686], ["O", 0.1389, 0.7588, 0.6786], ["O", 0.1771, 0.7643, 0.1442], ["B", 0.1028, 0.0827, 0.0477], ["B", 0.4423, 0.1247, 0.7731], ["O", 0.5754, 0.4341, 0.6005], ["O", 0.4847, 0.03, 0.7135], ["B", 0.1224, 0.7048, 0.0695], ["B", 0.94, 0.6954, 0.5099], ["B", 0.8207, 0.387, 0.7751], ["Nd", 0.5285, 0.4769, 0.7837], ["O", 0.2659, 0.4835, 0.5266], ["B", 0.8496, 0.3088, 0.3844], ["O", 0.025, 0.2582, 0.9143], ["O", 0.8287, 0.7027, 0.7358], ["Nd", 0.0967, 0.4022, 0.4641], ["B", 0.1109, 0.791, 0.5695], ["B", 0.8767, 0.3567, 0.096], ["O", 0.8563, 0.7189, 0.0853], ["B", 0.7732, 0.7879, 0.0205], ["O", 0.7583, 0.1132, 0.5025], ["O", 0.5604, 0.5347, 0.223], ["O", 0.4002, 0.6291, 0.6924], ["O", 0.7559, 0.5974, 0.8911], ["O", 0.1847, 0.8278, 0.4918], ["O", 0.044, 0.7604, 0.9898], ["O", 0.3547, 0.141, 0.2213], ["O", 0.3606, 0.3182, 0.0037], ["O", 0.0598, 0.0601, 0.9365], ["O", 0.0794, 0.0153, 0.1348], ["O", 0.4019, 0.4563, 0.136], ["O", 0.6644, 0.792, 0.0233], ["O", 0.9938, 0.5963, 0.4991], ["B", 0.1428, 0.5004, 0.9927], ["O", 0.1175, 0.4495, 0.2807], ["Nd", 0.5964, 0.0031, 0.5544], ["Nd", 0.6698, 0.1902, 0.9383], ["Nd", 0.2099, 0.5547, 0.6945], ["O", 0.542, 0.4129, 0.9908], ["O", 0.9054, 0.2155, 0.3475], ["Nd", 0.2819, 0.9727, 0.6345], ["Nd", 0.9675, 0.5681, 0.2534], ["O", 0.6477, 0.6522, 0.6611], ["O", 0.5261, 0.0271, 0.2285], ["O", 0.7696, 0.314, 0.0953], ["O", 0.3539, 0.398, 0.7317], ["O", 0.8895, 0.3066, 0.7272], ["O", 0.4323, 0.9051, 0.4925], ["O", 0.7288, 0.3652, 0.8372], ["O", 0.0845, 0.001, 0.6728], ["B", 0.6456, 0.5672, 0.3013], ["B", 0.9148, 0.8623, 0.33], ["O", 0.9898, 0.7963, 0.5484], ["O", 0.8012, 0.8582, 0.3622], ["Nd", 0.7029, 0.5212, 0.0613], ["O", 0.6938, 0.0116, 0.8288], ["B", 0.9961, 0.3141, 0.6734], ["O", 0.3231, 0.1472, 0.5389], ["B", 0.9757, 0.1496, 0.9244], ["B", 0.4242, 0.713, 0.7729], ["Nd", 0.2594, 0.3149, 0.2079], ["B", 0.9326, 0.7704, 0.0113], ["O", 0.5746, 0.1931, 0.4851], ["O", 0.8911, 0.4167, 0.3877], ["O", 0.2281, 0.2587, 0.404], ["O", 0.8971, 0.4701, 0.089], ["B", 0.5848, 0.0463, 0.1282], ["Nd", 0.1563, 0.9006, 0.2923], ["O", 0.489, 0.6846, 0.8648], ["Nd", 0.4831, 0.6898, 0.5125], ["B", 0.7164, 0.7324, 0.7031], ["O", 0.3578, 0.9612, 0.3119]]}, "structure_after_r2scan": {"lattice_angstrom": [[10.919, 0.815, 0.185], [0.815, 11.029, -0.19], [0.185, -0.19, 12.248]], "sites_fractional": [["B", 0.6852, 0.2192, 0.4078], ["O", 0.3965, 0.0843, 0.7776], ["O", 0.735, 0.3299, 0.4054], ["O", 0.8891, 0.8196, 0.93], ["O", 0.5398, 0.0443, 0.0161], ["O", 0.1766, 0.0469, 0.436], ["B", 0.4072, 0.8625, 0.4092], ["B", 0.766, 0.6314, 0.8017], ["O", 0.9589, 0.2752, 0.562], ["Nd", 0.4056, 0.323, 0.543], ["O", 0.4185, 0.468, 0.3794], ["O", 0.7327, 0.0359, 0.0959], ["Nd", 0.2744, 0.2617, 0.872], ["Nd", 0.7223, 0.5134, 0.5376], ["Nd", 0.8711, 0.0963, 0.2168], ["O", 0.761, 0.5242, 0.7425], ["O", 0.0628, 0.7501, 0.2423], ["Nd", 0.5475, 0.888, 0.888], ["O", 0.1584, 0.1849, 0.0642], ["O", 0.7022, 0.8613, 0.4149], ["B", 0.4408, 0.0149, 0.2488], ["B", 0.428, 0.3911, 0.0762], ["O", 0.3807, 0.8338, 0.7907], ["O", 0.9779, 0.9367, 0.3348], ["B", 0.7945, 0.7778, 0.4288], ["B", 0.4554, 0.4759, 0.2766], ["O", 0.9496, 0.2593, 0.1012], ["O", 0.0928, 0.402, 0.0716], ["O", 0.1784, 0.4746, 0.9075], ["O", 0.8147, 0.709, 0.5245], ["O", 0.6073, 0.6133, 0.409], ["O", 0.0926, 0.3488, 0.6884], ["O", 0.6227, 0.8988, 0.663], ["O", 0.514, 0.2339, 0.8378], ["B", 0.2524, 0.1319, 0.4587], ["Nd", 0.9436, 0.9413, 0.7838], ["O", 0.802, 0.9992, 0.6368], ["O", 0.3521, 0.7755, 0.3614], ["O", 0.8869, 0.1363, 0.8759], ["B", 0.0555, 0.288, 0.0383], ["B", 0.7085, 0.9762, 0.7037], ["O", 0.719, 0.6294, 0.2358], ["Nd", 0.9649, 0.0684, 0.5045], ["O", 0.1698, 0.5847, 0.0813], ["O", 0.0852, 0.7602, 0.7321], ["O", 0.2717, 0.7639, 0.1066], ["B", 0.108, 0.0759, 0.0492], ["B", 0.4899, 0.1545, 0.7523], ["O", 0.5449, 0.449, 0.6029], ["O", 0.5458, 0.1543, 0.6525], ["B", 0.185, 0.7076, 0.065], ["B", 0.9359, 0.6877, 0.561], ["B", 0.7924, 0.4066, 0.7925], ["Nd", 0.5085, 0.4558, 0.7921], ["O", 0.2516, 0.4987, 0.5498], ["B", 0.8592, 0.3399, 0.3728], ["O", 0.0364, 0.2714, 0.9212], ["O", 0.7326, 0.7435, 0.7561], ["Nd", 0.0892, 0.4127, 0.4698], ["B", 0.1072, 0.7765, 0.6236], ["B", 0.8345, 0.337, 0.1035], ["O", 0.9014, 0.6974, 0.064], ["B", 0.804, 0.7369, 0.9767], ["O", 0.7633, 0.11, 0.3989], ["O", 0.535, 0.5524, 0.2358], ["O", 0.3595, 0.6247, 0.7417], ["O", 0.8082, 0.6243, 0.9037], ["O", 0.2183, 0.7799, 0.5764], ["O", 0.0941, 0.7705, 0.9989], ["O", 0.3319, 0.0584, 0.2084], ["O", 0.3495, 0.3166, 0.0383], ["O", 0.0789, 0.0543, 0.939], ["O", 0.071, 0.0148, 0.1325], ["O", 0.4164, 0.4002, 0.1935], ["O", 0.6827, 0.7779, 0.0093], ["O", 0.9803, 0.5762, 0.5945], ["B", 0.1487, 0.4891, 0.0137], ["O", 0.1192, 0.446, 0.2932], ["Nd", 0.5786, 0.0202, 0.493], ["Nd", 0.683, 0.1847, 0.9476], ["Nd", 0.1698, 0.5393, 0.7245], ["O", 0.5055, 0.4446, 0.014], ["O", 0.9411, 0.244, 0.3352], ["Nd", 0.2838, 0.9604, 0.6517], ["Nd", 0.9547, 0.5661, 0.2202], ["O", 0.5884, 0.688, 0.6258], ["O", 0.5585, 0.0199, 0.21], ["O", 0.7366, 0.2774, 0.1176], ["O", 0.3387, 0.3718, 0.7376], ["O", 0.8822, 0.3296, 0.7403], ["O", 0.4339, 0.8654, 0.5168], ["O", 0.7155, 0.3827, 0.873], ["O", 0.071, 0.0187, 0.6646], ["B", 0.6253, 0.6026, 0.2997], ["B", 0.977, 0.8145, 0.3106], ["O", 0.9996, 0.7869, 0.5591], ["O", 0.8936, 0.7442, 0.3534], ["Nd", 0.6478, 0.574, 0.0612], ["O", 0.7024, 0.0003, 0.8138], ["B", 0.9823, 0.3172, 0.6655], ["O", 0.3405, 0.1154, 0.5374], ["B", 0.996, 0.1593, 0.9074], ["B", 0.4111, 0.7099, 0.8019], ["Nd", 0.247, 0.2867, 0.2166], ["B", 0.9736, 0.7632, 0.002], ["O", 0.5627, 0.2206, 0.4221], ["O", 0.8826, 0.4579, 0.3886], ["O", 0.2433, 0.2446, 0.4094], ["O", 0.8343, 0.4574, 0.0959], ["B", 0.61, 0.0285, 0.1067], ["Nd", 0.2053, 0.8925, 0.2547], ["O", 0.5081, 0.6693, 0.8699], ["Nd", 0.4037, 0.6378, 0.519], ["B", 0.6473, 0.7701, 0.6704], ["O", 0.4431, 0.96, 0.3511]]}, "run_times": ["r²SCAN and HSE06 on the channel's crystal in our DFT code (4 atoms): 11 s on 16 vCPUs (Intel Xeon).", "melt, quench and vibrations of the glass with PET-MAD, 6 runs (115 atoms): 2,165 to 6,519 s each on 4 vCPUs (AMD EPYC).", "r²SCAN relaxation of the glass in our DFT code, 6 runs (115 atoms): 483 to 1,051 s each on 16 vCPUs (Intel Xeon).", "levels of the glass in our DFT code, once with HSE06 and twice with dielectric-dependent PBE0, 6 runs (115 atoms): 318 to 450 s each on 16 vCPUs (Intel Xeon).", "melt and quench of the insulator on the channel with PET-MAD, 10 runs (297 atoms): 1,228 to 1,714 s each on 16 vCPUs (AMD EPYC).", "r²SCAN relaxation of the stack in our DFT code, 10 runs (387 atoms): 677 to 1,624 s each on 16 vCPUs (Intel Xeon)."]}